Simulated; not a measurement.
{"formula": "CaYCuS3", "space_group": "P2_1/m", "property": "spin–orbit splittings at the band edges", "method": {"name": "r²SCAN with spin–orbit coupling", "program": "dft", "known_error": "In our tests on 11 semiconductors with no atom heavier than tellurium, r²SCAN's split-off energies were typically 5% under the measured ones (in Carrier and Wei, arXiv:cond-mat/0403409), while its gaps are usually too narrow, and its spin splittings have had only one test against measurement (Sakano et al., arXiv:1205.3005)."}, "notes": ["The bands, and so the gap, were made self-consistent with spin–orbit coupling, with no atom moved.", "The crystal has an inversion, which with time reversal keeps every level twofold, so no band's spins are split.", "Coordinates of k are in the reciprocal axes of the conventional cell.", "The remaining notes are on the crystal's structure and ground state.", "r²SCAN puts Cu's and Ag's filled d levels too high, so such a compound's gap is typically 0.6 to 1.1 eV too narrow, and can close."], "caution": "The crystal's structure or ground state is in some doubt; see the notes after the results.", "values": {"r²SCAN_gap_without_the_coupling_eV": 0.86, "r²SCAN_gap_with_the_coupling_eV": 0.85, "valence_top_at": "near k = (0.12, 0, −0.25)", "conduction_bottom_at": "Γ", "valence_spin_splitting_meV": 0, "valence_spin_splitting_coefficient_α_eV_Å": 0, "conduction_spin_splitting_meV": 0, "conduction_spin_splitting_coefficient_α_eV_Å": 0}, "structure": {"cell": {"a": 8.017, "b": 3.842, "c": 8.484, "beta": 102.08}, "sites": [["Ca", "2e", 0.1822, 0.25, 0.2336], ["Y", "2e", 0.6706, 0.25, 0.1736], ["Cu", "2e", 0.0844, 0.25, 0.5832], ["S", "2e", 0.0976, 0.25, 0.8603], ["S", "2e", 0.575, 0.25, 0.8379], ["S", "2e", 0.7796, 0.25, 0.4965]], "relaxed_in": "r²SCAN", "starting_structure": "a calculated one from the Open Quantum Materials Database"}, "ground_state": {"method": "r²SCAN", "program": "dft", "energy_above_hull_meV_per_atom": 15, "magnetic_order": "none"}, "notes_on_the_results": {"notes": ["Without the coupling, neither edge is a threefold level that lies clear of the other bands, so no split-off energy is given.", "The remaining notes are on the crystal's structure and ground state.", "The crystal lies 15 meV per atom above another structure of this formula, one from OQMD in space group Pnma."]}, "run_times": {"this_property": ["r²SCAN+SOC single point with band energies (12 atoms, 72 k-points, with a search for the band edges over many further k-points): 19 s on 16 vCPUs (AMD EPYC)."]}}